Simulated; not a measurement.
{"formula": "HgGa4As4Se", "space_group": "R3m", "property": "point defect", "of": {"defect": "Mg on Ga's site", "site": ["Ga", "3a", 0, 0, 0.1949]}, "method": {"name": "r²SCAN+rVV10 supercell at one k-point, searched from several starting structures in PBEsol, corrected for its size, and set against HSE06's band edges", "program": "VASP 6.6.1, with our DFT code for the band edges and the permittivity, and pydefect 0.10.1 for the correction", "known_error": "Twenty-four acceptors' levels were 0.26 eV from measured ones on average, and mostly too deep; formation energies were 0.5 eV off for Schottky and Frenkel pairs, nearly all in halides, and a like calculation of neutral oxygen vacancies was 0.8 eV off."}, "notes": ["Only the nearest neighbours are listed, so longer bonds may be left out.", "The remaining notes are on the crystal's structure and ground state.", "Without spin–orbit coupling, a narrow gap in r²SCAN+rVV10 of a compound of Sb, Te, Hg or Tl can be too wide as well as too narrow.", "With spin–orbit coupling a gap in r²SCAN+rVV10 is usually too narrow, so it needn't be nearer the real one than the gap without."], "values": {"host_band_gap_eV": 0.98, "stable_charges": [0, -1], "transition_levels": [{"charges": "0/-1", "above_valence_band_eV": 0.02, "below_conduction_band_eV": 0.96, "kind": "shallow acceptor"}], "formation_energy_with_fermi_level_at_valence_band_top_eV": {"0": 1.92, "-1": 1.94}, "formation_energy_with_fermi_level_in_mid_gap_eV": 1.45, "growth_for_these_energies": {"favours_the_defect": "most", "chemical_potentials_from_elements_at_0_K_eV": {"Mg": -2.34, "Ga": -0.88}, "in_equilibrium_with": ["the phases into which the crystal would decompose, in its place", "elemental As", "elemental Hg", "solid GaAs from the Materials Project", "solid HgGa₂Se₄ from the Materials Project", "solid MgSe from the Materials Project"]}}, "structure": {"cell": {"a": 4.026, "c": 50.365}, "sites": [["Hg", "3a", 0, 0, 0], ["Ga", "3a", 0, 0, 0.1949], ["Ga", "3a", 0, 0, 0.3992], ["Ga", "3a", 0, 0, 0.5925], ["Ga", "3a", 0, 0, 0.7971], ["As", "3a", 0, 0, 0.0503], ["As", "3a", 0, 0, 0.2436], ["As", "3a", 0, 0, 0.4479], ["As", "3a", 0, 0, 0.8457], ["Se", "3a", 0, 0, 0.6402]], "relaxed_in": "r²SCAN+rVV10", "starting_structure": "a calculated one, made by putting other elements into a structure from the Materials Project or the Crystallography Open Database and relaxing it with the learned potential PET-OMat"}, "ground_state": {"method": "r²SCAN+rVV10", "program": "our DFT code", "energy_above_hull_meV_per_atom": 17, "magnetic_order": "none"}, "notes_on_the_results": {"notes": ["Charges from +1 to −1 were calculated, in a supercell of 70 atoms whose images lie 10.7 Å apart. There, at one mean-value k-point, away from Γ, VASP relaxed ten defect structures with PBEsol, and then, with r²SCAN+rVV10, the best at each charge that the defect held. A relaxation stops, often at its first step in the second functional, once it is predicted to gain under 4 meV more in the first or 8 meV in the second, and that gain is counted. One that runs out of steps may have up to 50 meV left. The size correction (after Kumagai and Oba) uses a static permittivity of 14.7 to 15.8 by axis. Of three sites it is on the one that is lowest at a charge of −1, by 0.05 and 0.12 eV in PBEsol. Its other charges were started only there, and on another site its levels may differ. Of the four sites that Ga has, only three were calculated.", "Aligned by the mean electrostatic potential, HSE06's valence-band top lies 0.18 eV below r²SCAN+rVV10's, and its conduction-band bottom 0.26 eV above r²SCAN+rVV10's, whose gap is 0.55 eV with the supercell's settings. These values leave out spin–orbit coupling, which narrows the ground state's gap by 0.11 eV. Unless it is said below, a deep level stays put while those edges move, so its depth changes by that edge's shift.", "The level (0/−1) is shallow: no deeper state of its hole was found by a search that began in PBEsol, and a hydrogen-like model with a calculated band mass of 0.42 free-electron masses binds it by roughly 0.024 eV.", "At a charge of −1, it has 4 As at 2.53 Å, where Ga had 4 As at 2.46 Å.", "These energies put the crystal 17 meV per atom above its competing phases of other formulas, which is within the functional's error, so it is taken as level with them, which narrows the chemical potentials' range or fixes them."]}, "run_times": {"this_property": ["Our DFT code, r²SCAN single point, 2 runs (10 atoms): 11 s (49 k-points) and 15 s (196 k-points) on 4 vCPUs (AMD EPYC).", "Our DFT code, r²SCAN single point with band energies (10 atoms, 121 k-points, bands at 88 k-points): 20 s on 16 vCPUs (AMD EPYC).", "Our DFT code, r²SCAN single point with band energies (10 atoms, 121 k-points, bands at 3 k-points): 15 s on 4 vCPUs (AMD EPYC).", "Our DFT code, HSE06 single point (10 atoms, 100 k-points): 1.9 min on 16 vCPUs (AMD EPYC).", "Our DFT code, r²SCAN single point with band energies (10 atoms, 100 k-points, bands at 4 k-points): 12 s on 4 vCPUs (AMD EPYC).", "Our DFT code, r²SCAN DFPT Γ-point phonons, permittivity and Born charges with their ground state (10 atoms, 196 k-points, further k-points of its own for the field's response): 3.1 min on 16 vCPUs (AMD EPYC).", "pydefect, finite-size charge corrections, 9 runs: 2 to 3 s each on 4 vCPUs (AMD EPYC), summing to 19 s.", "Its runs, timed or not, include those on the perfect crystal, and any on an element, but not those behind its hull of competing phases."]}}